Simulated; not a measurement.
{"formula": "YNi4P3", "space_group": "P4/mmm", "property": "orbital make-up of the electronic states", "method": {"name": "r²SCAN, with Löwdin's projections of the states", "program": "our DFT code", "known_error": "In our tests on 61 crystals, our DFT code and VASP agreed within 0.05 eV on a centre and 1 point on a share nine times in ten, but another choice of orbitals often changes a share by 10 to 60% of itself, and typically moves a centre by 0.1 eV, or by 0.3 for an early metal's d and 0.7 for a metal's p."}, "notes": ["Our DFT code projects the states on free atoms' orbitals, made orthogonal by Löwdin's method, and our own script averages over energy, so counts and shares are approximate.", "A shell's centre is the mean energy of the middle 80% of its filled states, over all its element's atoms, and its marks are the means around their 10% and 90% points. Its count includes its share of the bonds, so a formally empty shell has one too.", "Energies are from the Fermi level, and states are counted down to −12 eV, or −17 for Y 4d and P 3p. A shell may have gaps between its marks, so its centre is a mean and needn't be a level. Weight in a distant band can pull a mark far out, and the centre too.", "Densities of states are of both spins, and are converged to about 5%, except beside narrow peaks and in dips. Those at the Fermi level are averaged over about 0.1 eV, so beside a steep edge they take in its tail.", "The rest of the states lies in shells that aren't named, such as most elements' outer s, or in no orbital, as between the atoms. Most metals' empty p shells aren't projected on, so their neighbours' counts and shares take in part of that weight.", "The d shell of Y is wide enough to take in part of the neighbours' states, so its weight in the filled states and at the Fermi level can be too high."], "structure": {"cell": {"a": 3.808, "c": 7.22}, "sites": [["Y", "1a", 0, 0, 0], ["Ni", "4i", 0, 0.5, 0.3236], ["P", "1b", 0, 0, 0.5], ["P", "2h", 0.5, 0.5, 0.1604]], "relaxed_in": "r²SCAN", "starting_structure": "a calculated one from the Alexandria database"}, "values": {"filled_shells": {"Y 4d": {"electrons_per_atom": 2.4, "centre_eV": null, "lower_mark_eV": null, "upper_mark_eV": -0.5}, "Ni 3d": {"electrons_per_atom": 8.9, "centre_eV": -2.41, "lower_mark_eV": -4.6, "upper_mark_eV": -0.9}, "P 3p": {"electrons_per_atom": 3.8, "centre_eV": -5.39, "lower_mark_eV": -7.5, "upper_mark_eV": -2.1}}, "states_at_the_fermi_level_per_eV_per_atom": 0.56, "mean_states_per_eV_per_atom_in_ranges_from_the_fermi_level": {"−1.5 to 0 eV": 0.7, "−0.3 to 0 eV": 0.6, "0 to 0.3 eV": 0.47, "0 to 1.5 eV": 0.33}, "shares_at_the_fermi_level_percent": {"Ni 3d": 60, "P 3p": 20, "Y 4d": 11, "the rest": 9}, "states_at_the_fermi_level_per_eV_per_atom_of_its_element": {"Y 4d": 0.51, "Ni 3d": 0.67, "P 3p": 0.3}}, "ground_state": {"method": "r²SCAN", "program": "our DFT code", "energy_above_hull_meV_per_atom": 23, "magnetic_order": "none"}, "notes_on_the_results": {"notes": ["Part of Y 4d lies far down, among the s bands, which pull its lower mark down to −10.8 eV, and can pull its centre too, which comes out at −3.80 eV, so neither is given as a value.", "Within 1.5 eV of the Fermi level the density of states, per eV and atom and averaged over about 0.1 eV, is highest (1.19) at the lower end of that range. Within 1.5 eV of the Fermi level it is lowest (0.26) at +0.90 eV."]}, "run_times": {"this_property": ["Our DFT code, r²SCAN single point with density of states (8 atoms, 405 k-points, 2,601-point k-mesh for the density of states): 33 s on 4 vCPUs (AMD EPYC)."]}}